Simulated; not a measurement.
{"formula": "KPbPtBr6", "space_group": "P1", "property": "effective masses", "method": {"name": "r²SCAN+rVV10 without spin–orbit coupling or phonons, as the bare bands' conductivity masses, averaged over each edge's carriers at 300 K", "program": "The DFT code and BoltzTraP2 26.3.1", "known_error": "We have no test on magnets or on bands as narrow as its holes', whose masses depend strongly on the functional, and whose real carriers often hop as small polarons."}, "notes": ["A carrier's mass is the harmonic mean over directions.", "The distance to the next band is the least at one k-point, among the states within 0.1 eV of the edge.", "Spin–orbit coupling on its heavy atoms can change the masses markedly.", "The moments are held in their order, which a real crystal may have lost at 300 K. Another order, even of nearly the same energy, can halve or double a heavy mass.", "The remaining notes are on the crystal's structure and ground state.", "Without a U, the gap in r²SCAN+rVV10 of a compound with moments on an open d shell can be several times too narrow.", "The magnetic orders were compared without spin–orbit coupling, which is strong on Pt, and can change which is lowest.", "r²SCAN+rVV10 can choose the wrong magnetic order, or give one to a crystal that really has none."], "caution": "Some of these results are doubtful; see the notes after them.", "structure": {"cell": {"a": 6.328, "b": 7.086, "c": 7.26, "alpha": 61.73, "beta": 69.66, "gamma": 79.57}, "sites": [["K", "1a", 0, 0, 0], ["Pb", "1a", 0.294, 0.3414, 0.2252], ["Pt", "1a", 0.1859, 0.6677, 0.6031], ["Br", "1a", 0.413, 0.3398, 0.6196], ["Br", "1a", 0.418, 0.7478, 0.7693], ["Br", "1a", 0.4524, 0.9216, 0.1821], ["Br", "1a", 0.9053, 0.4452, 0.0353], ["Br", "1a", 0.945, 0.5731, 0.456], ["Br", "1a", 0.9537, 0.9997, 0.5707]], "relaxed_in": "r²SCAN+rVV10", "starting_structure": "a calculated one from the Alexandria database"}, "values": {"electron_mass_mₑ": 1.2, "electron_masses_by_direction_mₑ": {"at 8° from the normal to the ab plane": 0.86, "at 3° from [1−10]": 1.1, "at 9° from [110]": 2.6}, "electron_density_of_states_mass_mₑ": 1.1, "effective_density_of_conduction_states_at_300_K_per_cm3": 3e+19, "distance_to_the_next_conduction_band_of_its_spin_eV": 0.29, "hole_mass_mₑ": 4.6, "hole_masses_by_direction_mₑ": {"at 19° from the normal to the ab plane": 2.5, "at 15° from [1−10]": 4.2, "at 13° from [110]": 43}, "hole_density_of_states_mass_mₑ": 6.2, "effective_density_of_valence_states_at_300_K_per_cm3": 3.9e+20, "distance_to_the_next_valence_band_of_its_spin_eV": 0.69}, "ground_state": {"method": "r²SCAN+rVV10", "program": "dft", "energy_above_hull_meV_per_atom": 69, "magnetic_order": "antiferromagnetic"}, "notes_on_the_results": {"notes": ["The gap of these bands, 0.70 eV, is well under HSE06's, 1.49, so their edges may be other states than the real ones, or have other shapes.", "The magnetic cell is twice as large as the crystal's primitive cell. That folds the bands, so the next band can be the same one, brought from another wavevector."]}, "run_times": {"this_property": ["r²SCAN+rVV10 single point with band energies, 6 runs (18 atoms, 90 k-points, spin-polarised): from 57 s (bands at 1 k-point) to 9.2 min (bands at 320 k-points) on 16 vCPUs (Intel Xeon), summing to 25 min.", "BoltzTraP2, band interpolation and Boltzmann transport (18 atoms, 6 bands, 568 irreducible k-points): 5 s on 4 vCPUs (Intel Xeon).", "Together these used 6.6 vCPU-hours."]}}